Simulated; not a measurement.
{"formula": "KAm(SO4)2", "space_group": "P-1", "property": "effective masses", "method": {"name": "r²SCAN without spin–orbit coupling or phonons, as the bare bands' conductivity masses, averaged over each edge's carriers at 300 K", "program": "The DFT code and BoltzTraP2 26.3.1"}, "notes": ["A carrier's mass is the harmonic mean over directions.", "The distance to the next band is the least at one k-point, among the states within 0.1 eV of the edge.", "A density-of-states mass is that of one band with both spins which would hold as many carriers.", "The moments are held in their order, which a real crystal may have lost at 300 K. Another order, even of nearly the same energy, can halve or double a heavy mass.", "Values are capped at 50 mₑ. A heavier mass is only rough, and the interpolation's noise can make it far too light.", "In reality an actinide's 5f bands are much changed by spin–orbit coupling and by correlation, which are left out, so the figures for any edge that is made of them are only a rough guide.", "Coordinates of k are in the reciprocal axes of the conventional cell.", "The remaining notes are on the crystal's structure and ground state.", "Nearly all the compounds of Am from which the hull is built are copies of like elements' compounds, so a missing competing phase is likelier than usual.", "A partly filled 5f shell has several states in r²SCAN, and a calculation can end in one that is up to 0.1 eV per atom above the lowest, with another gap and another ranking of the magnetic orders. In our tests against measurement, r²SCAN bound trivalent americium too weakly, by about 0.8 eV for each Am atom, and tetravalent by 0.4. So it can make americium divalent where it really isn't.", "The ground state's moments on americium are the spins alone, without the orbital moments that spin–orbit coupling brings. In trivalent americium, the usual kind, the orbital moment cancels the spin, so americium may really have no moment.", "r²SCAN puts the filled 5f levels of americium too high and the empty ones too low, so the real gap may be much wider than r²SCAN's, as it was by 1.5 to 2 eV in our tests of three dioxides.", "With spin–orbit coupling a gap in r²SCAN is usually too narrow, so it needn't be nearer the real one than the gap without.", "r²SCAN can choose the wrong magnetic order, or give one to a crystal that really has none."], "caution": "Some of these results are doubtful; see the notes after them.", "structure": {"cell": {"a": 5.441, "b": 6.936, "c": 8.548, "alpha": 85.71, "beta": 90.2, "gamma": 88.99}, "sites": [["K", "2i", 0.2499, 0.1534, 0.3104], ["Am", "2i", 0.1902, 0.3169, 0.7916], ["S", "2i", 0.2579, 0.6768, 0.4328], ["S", "2i", 0.2743, 0.7971, 0.95], ["O", "2i", 0.0389, 0.8097, 0.4288], ["O", "2i", 0.1305, 0.6316, 0.901], ["O", "2i", 0.154, 0.8657, 0.0909], ["O", "2i", 0.208, 0.5391, 0.3116], ["O", "2i", 0.2881, 0.5795, 0.5898], ["O", "2i", 0.2796, 0.9512, 0.8219], ["O", "2i", 0.4699, 0.2686, 0.0115], ["O", "2i", 0.4804, 0.7888, 0.3908]], "relaxed_in": "r²SCAN", "starting_structure": "a guess, made by putting other elements into another crystal's structure, with its cell estimated from like compounds, by learned potentials and a fit to DFT's volumes"}, "values": {"electron_mass_mₑ": "over 50", "electron_masses_by_direction_mₑ": {"at 3° from [10−1]": 49, "at 28° from [101]": "over 50", "at 10° from b": "over 50"}, "electron_density_of_states_mass_mₑ": 16, "effective_density_of_conduction_states_at_300_K_per_cm3": 1.5e+21, "conduction_bottom_at": "zone-boundary point k = (0.5, 0.5, 0)", "distance_to_the_next_conduction_band_of_its_spin_eV": 0.0, "distance_to_the_conduction_bottom_of_the_other_spin_eV": 2.57, "hole_mass_mₑ": 39, "hole_masses_by_direction_mₑ": {"at 4° from [10−1]": 21, "at 7° from the normal to the ac plane": 50, "at 29° from a": "over 50"}, "hole_density_of_states_mass_mₑ": 12, "effective_density_of_valence_states_at_300_K_per_cm3": 1e+21, "valence_top_at": "zone-boundary point k = (0.5, 0.5, 0.5)", "distance_to_the_next_valence_band_of_its_spin_eV": 0.01, "distance_to_the_valence_top_of_the_other_spin_eV": 1.51}, "ground_state": {"method": "r²SCAN", "program": "dft", "energy_above_hull_meV_per_atom": 9, "magnetic_order": "ferromagnetic", "kind_of_order_is_decided_in_this_method": false}, "notes_on_the_results": {"notes": ["Electrons, whose edge lies at the zone-boundary point k = (0.5, 0.5, 0): 49.0 mₑ at 3° from [10−1], 88 at 28° from [101] and 320 at 10° from b, with a harmonic mean of 86. Their density-of-states mass, that of one band with both spins which would hold as many carriers as all their valleys do, is 15.6 mₑ. At the edge's own wavevector, the next band of its spin lies 0.07 eV higher. Among the states within 0.1 eV of the edge, that vertical distance falls to zero. The other spin's edge lies about 2.57 eV higher.", "Holes, whose edge lies at the zone-boundary point k = (0.5, 0.5, 0.5): 21.3 mₑ at 4° from [10−1], 49.8 at 7° from the normal to the ac plane and 94 at 29° from a, with a harmonic mean of 38.6. Their density-of-states mass, that of one band with both spins which would hold as many carriers as all their valleys do, is 12.0 mₑ. At the edge's own wavevector, the next band of its spin lies 0.07 eV lower. Among the states within 0.1 eV of the edge, that vertical distance falls to about 0.01 eV. The other spin's edge lies about 1.51 eV lower.", "The gap of these bands, 0.67 eV, is well under HSE06's, 3.44, so their edges may be other states than the real ones, or have other shapes.", "The remaining notes are on the crystal's structure and ground state.", "The crystal lies 9 meV per atom above another structure of this formula, one built by analogy with a form of KNdS₂O₈, in space group P2_1/c.", "The magnetic order is undecided, since the lowest states are too close to rank with confidence."], "on_the_method": {"known_error": "We have no test on magnets or on bands as narrow as its electrons' and holes', whose masses depend strongly on the functional, and whose real carriers often hop as small polarons."}}, "run_times": {"this_property": ["r²SCAN single point with band energies, 5 runs (24 atoms, 140 k-points, spin-polarised): from 2.3 min (bands at 82 k-points) to 3.9 min (bands at 320 k-points) on 16 vCPUs (Intel Xeon), summing to 15 min.", "BoltzTraP2, band interpolation and Boltzmann transport (24 atoms, 9 bands, 167 irreducible k-points): 4 s on 4 vCPUs (AMD EPYC).", "Together these used 4.0 vCPU-hours."]}}